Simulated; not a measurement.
{"formula": "Ti4Co3", "space_group": "R-3", "property": "plasma frequency and Fermi velocity", "method": {"name": "r²SCAN", "program": "The DFT code and BoltzTraP2 26.3.1", "known_error": "In our tests on 28 metals, its plasma frequencies missed the measured ones by 13% in the median and were mostly too high, most of all in the magnets Fe and FeSn, at 1.7 and 2.6 times the measured."}, "notes": ["BoltzTraP2 interpolated the bands from 1462 irreducible k-points. The sums over the Fermi surface are at 300 K, without spin–orbit coupling. The plasma frequency is Drude's, unscreened. All electrons are taken to have one mean free path λ, which isn't calculated. Correlations that make electrons heavier are left out.", "These are the figures of the magnetic order that is given, and can change much with that order.", "The remaining notes are on the crystal's structure and ground state.", "r²SCAN puts the magnetic metals Cr, Fe and Co too low in energy beside many of their compounds, so one that has been made can seem unstable, most of all where that element is among its competing phases.", "r²SCAN can give a metal moments that are too large, or that the real one lacks, and can choose the wrong order."], "structure": {"cell": {"a": 11.321, "c": 5.245}, "sites": [["Ti", "3a", 0, 0, 0], ["Ti", "3b", 0, 0, 0.5], ["Ti", "18f", 0.0491, 0.244, 0.1694], ["Co", "18f", 0.0483, 0.2381, 0.6712]], "relaxed_in": "r²SCAN", "starting_structure": "a calculated one from the Alexandria database"}, "values": {"plasma_frequency_eV": 2.55, "rms_fermi_velocity_1e5_m_per_s": 2.16, "resistivity_times_mean_free_path_1e-16_ohm_m2": 18.7, "lowest_plasma_frequency_eV": 2.49, "highest_plasma_frequency_eV": 2.66, "resistivity_times_mean_free_path_along_best_axis_1e-16_ohm_m2": 17.3, "resistivity_times_mean_free_path_along_worst_axis_1e-16_ohm_m2": 19.5, "spin_polarisation_of_current_percent": 5}, "ground_state": {"method": "r²SCAN", "program": "dft", "energy_above_hull_meV_per_atom": 61, "magnetic_order": "ferrimagnetic"}, "notes_on_the_results": {"notes": ["The plasma frequency is 2.49 eV in the ab plane and 2.66 along c, with a root mean square of 2.55.", "The resistivity times λ is 19.5 × 10⁻¹⁶ Ω m² in the ab plane and 17.3 along c, with a harmonic mean of 18.7.", "The mean plasma frequency is 1.85 eV for the majority spin and 1.75 eV for the minority spin, which add in squares. In these sums the two spins have 0.64 and 0.10 states per eV and atom, with root-mean-square velocities of 1.69 and 3.99 × 10⁵ m/s. With one relaxation time, the current's spin polarisation is 5%, in favour of the majority spin."]}, "run_times": {"this_property": ["r²SCAN single point with band energies, 11 runs (14 atoms, 490 k-points, spin-polarised): from 38 s (bands at 86 k-points) to 66 s (bands at 320 k-points) on 16 vCPUs (AMD EPYC), summing to 10 min.", "BoltzTraP2, band interpolation and Boltzmann transport, 4 runs (14 atoms, 18 bands): from 5 s (86 irreducible k-points) to 13 s (1,462 irreducible k-points) on 4 vCPUs (AMD EPYC), summing to 31 s.", "Together these used 2.7 vCPU-hours."]}}